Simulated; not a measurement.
{"formula": "SrCO3", "space_group": "P2_1/m", "property": "large polarons", "method": {"name": "r²SCAN, by Fröhlich's model and Feynman's solution of it, from the band masses, the Born charges and the vibrations at Γ", "program": "dft", "known_error": "In our tests on six simple semiconductors and halides, the electrons' coupling lay within 20% of the value that follows from measurements in five (listed by Devreese, arXiv:cond-mat/0004497) and was half of it in CuCl (whose measured phonon we took from memory), and holes, edges of d or f bands and compounds of Pb, Bi or Po weren't tested."}, "notes": ["Masses are in electron masses, at the polar phonons' energy from each band edge, and α is the Fröhlich coupling. The model leaves out short-range forces, which can trap a carrier whatever its α.", "Here k is in the reciprocal vectors of the cell that is given.", "The remaining notes are on the crystal's structure and ground state.", "The gap in r²SCAN is typically 20 to 30% too narrow, by our tests."], "caution": "Some of these results are doubtful; see the notes after them.", "values": {"electron_frohlich_coupling": 5.25, "electron_polaron_binding_meV": 276, "electron_polaron_mass_m_e": null, "hole_frohlich_coupling": 6.84, "hole_polaron_binding_meV": null, "hole_polaron_mass_m_e": null, "mean_longitudinal_polar_phonon_meV": 49}, "structure": {"cell": {"a": 4.299, "b": 5.08, "c": 6.417, "beta": 108.21}, "sites": [["Sr", "2e", 0.1082, 0.25, 0.2723], ["C", "2e", 0.5013, 0.25, 0.746], ["O", "2e", 0.8028, 0.25, 0.8682], ["O", "4f", 0.3553, 0.0307, 0.6785]], "relaxed_in": "r²SCAN", "starting_structure": "a calculated one from the Alexandria database"}, "ground_state": {"method": "r²SCAN", "program": "dft", "energy_above_hull_meV_per_atom": 18, "magnetic_order": "none"}, "notes_on_the_results": {"notes": ["ε∞ is 2.62 and ε₀ is 7.29, and 1/ε∞ − 1/ε₀, as a mean over directions, is 0.244. The longitudinal polar modes that screen most lie between 31 and 190 meV. One mean stands for them only roughly.", "Electrons, at a point near k = (0.33, 0, −0.38): the conductivity mass is 1.3, and α uses ⟨√m⟩² = 1.5. Summed over the polar modes, α is 5.25, and with a mean phonon of 49 meV the length √(ħ/2mω) is 7.3 Å. The polaron is bound by 276 meV, and its mass is 10. With the band's anisotropy, the coupling is taken to add to the polaron's mass as α = 6.20 would in a round band. By direction and band, the masses run from about 0.91 to 5.9 or more, so one mass stands for them only roughly. The polaron's mass counts as no value, since at so strong a coupling it rises steeply with any error in α, and the carrier may trap itself.", "Holes, at the zone-boundary point k = (0.5, 0, 0): the conductivity mass is 2.1, and α uses ⟨√m⟩² = 2.4. Summed over the polar modes, α is 6.84, and with a mean phonon of 47 meV the length √(ħ/2mω) is 5.8 Å. The polaron is bound by 372 meV, and its mass is 57. With the band's anisotropy, the coupling is taken to add to the polaron's mass as α = 7.81 would in a round band. By direction and band, the masses run from about 1.5 to 9.0 or more, so one mass stands for them only roughly. The polaron's binding and mass count as no value, since so strongly coupled a carrier may well trap itself and hop, which a large polaron's model doesn't describe.", "The remaining notes are on the crystal's structure and ground state.", "The crystal lies 18 meV per atom above another structure of this formula, a measured one (COD 9008198) in space group Pnma."]}, "run_times": {"this_property": ["r²SCAN DFPT Γ-point phonons, permittivity and Born charges with their ground state (10 atoms, 72 k-points, further k-points of its own for the field's response): 10 s on 16 vCPUs (Intel Xeon).", "r²SCAN single point with band energies (10 atoms, 72 k-points, bands at 197 k-points): 3 s on 16 vCPUs (AMD EPYC).", "r²SCAN single point with band energies, 3 runs (10 atoms, 72 k-points): from 2 s (bands at 1 k-point) to 4 s (bands at 105 k-points) on 4 vCPUs (AMD EPYC), summing to 8 s.", "Together these used 4.0 vCPU-minutes."]}}